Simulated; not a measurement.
{"formula": "CuHg2AlS4", "space_group": "I-4", "property": "point defect", "of": {"defect": "La on Hg's site", "site": ["Hg", "2c", 0, 0.5, 0.25]}, "method": {"name": "r²SCAN supercell at one k-point, searched from several starting structures in PBEsol, corrected for its size, and set against HSE06's band edges", "program": "VASP 6.6.1, with our DFT code for the band edges and the permittivity, and pydefect 0.10.1 for the correction"}, "notes": ["The band edges are HSE06's, by our DFT code, 1.3 eV apart. Aligned by the mean electrostatic potential, HSE06's valence-band top lies 0.64 eV below r²SCAN's, and its conduction-band bottom 0.18 eV above r²SCAN's, whose gap is 0.51 eV with the supercell's settings. These values leave out spin–orbit coupling, which narrows the ground state's gap by 0.03 eV. Unless it is said below, a deep level stays put while those edges move, so its depth changes by that edge's shift.", "Only the nearest neighbours are listed, so longer bonds may be left out.", "The remaining notes are on the crystal's structure and ground state.", "r²SCAN puts Cu's and Ag's filled d levels too high, so such a compound's gap is typically 0.6 to 1.1 eV too narrow, and can close."], "caution": "Some of these results are doubtful; see the notes after them.", "values": {"stable_charges": null, "transition_levels": null, "formation_energy_with_fermi_level_at_valence_band_top_eV": null, "formation_energy_with_fermi_level_in_mid_gap_eV": null}, "structure": {"cell": {"a": 5.648, "c": 10.938}, "sites": [["Cu", "2a", 0, 0, 0], ["Hg", "2b", 0, 0, 0.5], ["Hg", "2c", 0, 0.5, 0.25], ["Al", "2d", 0, 0.5, 0.75], ["S", "8g", 0.2057, 0.2531, 0.8745]], "relaxed_in": "r²SCAN", "starting_structure": "a calculated one from the Alexandria database"}, "ground_state": {"method": "r²SCAN", "program": "our DFT code", "energy_above_hull_meV_per_atom": 16, "magnetic_order": "none"}, "notes_on_the_results": {"notes": ["Charges from +1 to −1 were calculated, in a supercell of 48 atoms whose images lie 10.5 Å apart. There, at one mean-value k-point, away from Γ, VASP relaxed eleven defect structures with PBEsol, and then, with r²SCAN, the best at each charge that the defect held. A relaxation stops, often at its first step in the second functional, once it is predicted to gain under 4 meV more in the first or 8 meV in the second, and that gain is counted. One that runs out of steps may have up to 50 meV left. The size correction (after Kumagai and Oba) uses a static permittivity of 14.1 to 19.0 by axis, from our DFT code's perturbation theory with r²SCAN. That functional gives this crystal a direct gap of only 0.50 eV, so the permittivity is a rough one, from a coarse k-mesh that avoids the points of high symmetry. Of two sites it is on the one that is lowest at a charge of +1, by 0.18 eV in PBEsol. Its other charges were started only there, and on another site its levels may differ.", "The defect's levels aren't settled, since at a charge of −1 the whole cell rearranged. Started from the same rearrangement, the perfect supercell gains nothing that matters in PBEsol, so the rearrangement is the defect's own, and reaches too far for this cell.", "The study goes on without counting those runs of the defect, so none of the numbers below is settled. That leaves no calculated state at a charge of −1, though one there may be stable. It may lie far lower, so any formation energy below may be far too high, and any charge beyond those that were calculated is a guess. As the Fermi level rises through the gap, the defect's charge goes from +1 to 0. (+1/0) is shallow: no deeper state of its electron was found, and a hydrogen-like model with a calculated band mass of 0.14 free-electron masses binds it by under 0.01 eV.", "At a charge of +1, it has 4 S at 2.76 Å, where Hg had 4 S at 2.58 Å.", "Formation energy, not settled: 1.00 eV with the Fermi level in mid-gap (0.33 eV at the valence-band top and 1.66 eV at the conduction-band bottom), under the conditions of growth that favour the defect most, with chemical potentials, counted from the elements at 0 K, of −5.61 eV for La and 0.00 eV for Hg, in equilibrium with elemental Hg, solid HgS from the Materials Project, solid CuAlS₂ from the Materials Project, solid La₉Al₅S₂₁ from the Materials Project and solid LaCuS₂ from our own calculations. These energies put the crystal 16 meV per atom above its competing phases of other formulas, which is within the functional's error, so it is taken as level with them, which narrows the chemical potentials' range or fixes them.", "At a charge of −1 at least one starting structure didn't settle, or rearranged the whole cell, and is left out. Where La has a partly filled d or f shell, its levels are less sure, since r²SCAN misplaces such a shell. At a charge of −1 the extra electrons spread widely from each of the search's usual starting structures that settled in PBEsol, whose conduction band lies too low. So four distorted starting structures were relaxed again at a k-point where that band lies 0.50 eV higher. The lowest structure that kept those electrons localised is the best at that charge back at the usual k-point, but its distortion reaches too far for this cell. A DX centre isn't ruled out.", "These further numbers aren't settled. A state at a charge of −1 isn't counted, since the whole cell rearranged. If it is counted, then by r²SCAN's own states, at +1 and −1, the uncounted state at a charge of −1 misses being stable by 0.55 eV."], "on_the_method": {"known_error": "Twenty donors' levels were 0.15 eV from measured ones on average, but the seven deeper than 0.1 eV were 0.4 off and the worst 1.4; formation energies were 0.5 eV off for Schottky and Frenkel pairs, nearly all in halides, and a like calculation of neutral oxygen vacancies was 0.8 eV off."}}, "run_times": {"this_property": ["Our DFT code, r²SCAN single point (8 atoms, 4×4×4 k-mesh): 11 s on 4 vCPUs (Intel Xeon Platinum 8259CL).", "Our DFT code, HSE06 single point with band energies (8 atoms, 5×5×5 k-mesh, bands at 1 k-point): 36 s on 16 vCPUs (AMD EPYC).", "Our DFT code, r²SCAN single point with band energies (8 atoms, 5×5×5 k-mesh, bands at 4 k-points): 7 s on 4 vCPUs (Intel Xeon).", "Our DFT code, r²SCAN DFPT permittivity and Born charges with their ground state (8 atoms, 4×4×4 k-mesh): 10 min on 4 vCPUs (Intel Xeon Platinum 8259CL).", "Our DFT code, r²SCAN DFPT Γ-point phonons with their ground state (8 atoms, 4×4×4 k-mesh): 30 min on 4 vCPUs (Intel Xeon Platinum 8259CL).", "pydefect, finite-size charge corrections, 13 runs: 2 to 4 s each on 4 vCPUs, summing to 39 s.", "Its runs, timed or not, include those on the perfect crystal, and any on an element, but not those behind its hull of competing phases."]}}